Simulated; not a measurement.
{"formula": "Ni2MnSn", "space_group": "Fm-3m", "property": "relaxed structure and ground state", "method": {"name": "BEEF-vdW", "program": "VASP 6.6.1", "in_general": "The crystal is relaxed with density functional theory in VASP, a plane-wave PAW code, using BEEF-vdW, a nonlocal van der Waals functional that was trained on molecules, solids and surfaces, with spin. DFT starts from a learned potential's guess (PET-MAD or PET-OMat) where that lies near the starting structure, and from the starting structure too where the guess goes far. A few collinear magnetic orders are tried wherever a moment survives, and the relaxation keeps the starting symmetry unless such an order lowers it. All this is at 0 K, for perfectly ordered crystals, without zero-point energy, spin–orbit coupling or a Hubbard U. VASP gives the energies, forces and stresses, and our own optimiser moves the atoms and the cell, with the stress corrected for the finite cutoff."}, "structure": {"cell": {"a": 6.102}, "sites": [["Ni", "8c", 0.25, 0.25, 0.25], ["Mn", "4a", 0, 0, 0], ["Sn", "4b", 0.5, 0.5, 0.5]], "relaxed_in": "BEEF-vdW", "starting_structure": "a measured one from the Crystallography Open Database", "before_relaxation": {"space_group": "Fm-3m", "cell": {"a": 6.06}, "sites": [["Ni", "8c", 0.25, 0.25, 0.25], ["Mn", "4a", 0, 0, 0], ["Sn", "4b", 0.5, 0.5, 0.5]]}}, "values": {"volume_Å3_per_atom": 14.2, "density_g_per_cm3": 8.51, "formation_energy_eV_per_atom": -0.202, "band_gap_eV": 0.0, "magnetic_order": "ferromagnetic", "net_spin_moment_μB_per_formula_unit": 4.17, "largest_atomic_spin_moment_μB": 3.67}, "measured": ["Measured at an unlisted temperature: a = 6.060 Å (Physica Status Solidi, Sectio A: Applied Research 76, K117, 1983; COD 1537755). The relaxed volume is 2.1% larger."], "notes_on_the_results": {"notes": ["Relaxed Ni₂MnSn: space group Fm-3m, 4 atoms in the primitive cell, 14.20 Å³ per atom, 8.51 g/cm³", "Neighbours: Ni has 4 Mn at 2.64 Å, 4 Sn at 2.64 Å and 6 Ni at 3.05 Å. Mn has 8 Ni at 2.64 Å and 6 Sn at 3.05 Å. Sn has 8 Ni at 2.64 Å and 6 Mn at 3.05 Å.", "Formation energy: −0.202 eV per atom, from ferromagnetic fcc Ni (space group Fm-3m), α-Mn (space group I-43m, taken as ferrimagnetic, unlike the real metal) and grey Sn (space group Fd-3m).", "Magnetism: ferromagnetic, with a net moment of 4.17 μB per formula unit (μ₀M = 0.855 T). The moments within atomic spheres, whose radii are about 0.4 of each atom's shortest bond and so grow with it, are Ni 0.23, Mn 3.67 μB.", "This is the lowest state found from five collinear starts. On the structure relaxed from parallel spins, rougher runs with fewer k-points give the states these energies in meV per Mn, by the share of Mn–Mn pairs that are opposed: parallel, 0; 1/4 at 4.32 Å and half at 6.10 Å, +42; 2/3 at 4.32 Å and 1/3 at 6.10 Å, +61; half at 4.32 Å and all at 6.10 Å, +64. With each relaxed and with the full k-points, the best other state of short period lies 68 meV per Mn higher. An order that turns over less often, as with two layers up and two down, or unevenly, as with one spin in four, lies closer to parallel spins, at +42 meV per Mn in the rougher runs, but isn't counted as the best other state. The list leaves out further states, from +89 up.", "Band gap (BEEF-vdW): none, so it is a metal. The density of states at the Fermi level, averaged over about 0.1 eV, is 0.58 per eV per atom. Its spin polarisation is 20%, in favour of the minority spin."]}, "run_times": {"this_calculation": ["VASP, BEEF-vdW single point, 6 runs (spin-polarised): from 27 s (4 atoms, 5×5×5 k-mesh, light settings) to 3.7 min (8 atoms, 500 k-points) on 16 vCPUs, summing to 11 min.", "VASP, BEEF-vdW single point, 2 runs (16 atoms, 128 k-points, spin-polarised, light settings): 4.1 to 5.8 min each on 32 vCPUs (AMD EPYC).", "The learned potential PET-OMat, finite-difference Hessian to precondition DFT's relaxation, 4 runs: from 9 s to 10 s (both of those: 8 atoms) on 4 vCPUs (AMD EPYC), summing to 39 s.", "VASP, BEEF-vdW relaxation, 4 runs (spin-polarised, 3 steps): from 1.7 min (4 atoms, 7×7×7 k-mesh) to 9.3 min (8 atoms, 500 k-points) on 16 vCPUs, summing to 23 min.", "VASP, BEEF-vdW single point with band energies (4 atoms, 2,000 k-points, bands at 72 k-points, spin-polarised): 3.2 min on 16 vCPUs (AMD EPYC).", "Together these used 15 vCPU-hours."]}}